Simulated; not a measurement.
{"formula": "Tm2CBrCl", "space_group": "P3m1", "property": "band gap", "method": {"name": "HSE06, without phonons or spin–orbit coupling", "program": "our DFT code", "known_error": "In our tests on six semiconductors with 4f electrons in the core, HSE06's gap was narrower than the measured one, mostly an edge of absorption, by 0.35 eV on average and by up to 0.6."}, "notes": ["Real 4f levels can lie within the gap, and absorb light below it.", "The remaining notes are on the crystal's structure and ground state.", "Tm is calculated as trivalent, with its 4f electrons held in the core, so their moment and levels are left out. Its PAW file is pslibrary's, regenerated with an added f projector that was set by agreement with VASP.", "Tm's empty 4f level may really lie below the conduction band, and narrow the gap. Tm is really divalent in salts such as its diiodide, but is held trivalent here. So this crystal may really lie above a mixture that holds Tm²⁺."], "values": {"band_gap_eV": 1.61, "gap_type": "indirect", "valence_top_at": "Γ", "conduction_bottom_at": "M", "least_direct_gap_eV": 1.74, "least_direct_gap_at": "M"}, "structure": {"cell": {"a": 3.644, "c": 9.352}, "sites": [["Tm", "1a", 0, 0, 0], ["Tm", "1b", "1/3", "2/3", 0.2779], ["C", "1c", "2/3", "1/3", 0.1392], ["Br", "1a", 0, 0, 0.482], ["Cl", "1b", "1/3", "2/3", 0.8175]], "relaxed_in": "r²SCAN+rVV10", "starting_structure": "a calculated one from the Open Quantum Materials Database"}, "ground_state": {"method": "r²SCAN+rVV10", "program": "our DFT code", "energy_above_hull_meV_per_atom": 2, "band_gap_eV": 1.16, "magnetic_order_without_4f_moments": "none"}, "run_times": {"this_property": ["Our DFT code, HSE06 single point with band energies (5 atoms, 144 k-points, bands at 4 k-points): 59 s on 16 vCPUs (Intel Xeon)."]}}